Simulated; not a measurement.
{"formula": "CsHoZnSe3", "space_group": "Cmcm", "property": "refractive index and optical absorption", "method": {"name": "r²SCAN+rVV10 by independent particles, moved to HSE06's gap, without excitons, local fields, phonons or spin–orbit coupling", "program": "our DFT code"}, "notes": ["The 4f electrons of Ho are held in the core, so every transition from or to them is missing, and the real crystal can absorb light below these onsets.", "The onsets share the error of HSE06's gap. In our tests on six semiconductors with 4f electrons in the core, HSE06's gap was narrower than the measured one, mostly an edge of absorption, by 0.35 eV on average and by up to 0.6.", "The remaining notes are on the crystal's structure and ground state.", "Ho is calculated as trivalent, with its 4f electrons held in the core, so their moment and levels are left out. Its PAW file is pslibrary's, regenerated with an added f projector that was set by agreement with VASP.", "The gap in r²SCAN+rVV10 is usually too narrow, but the 4f levels that are left out, above all Pr's and Tb's, can really lie inside a wide gap, and make the real one narrower still."], "values": {"refractive_index_at_long_wavelengths": 2.3, "electronic_permittivity": 5.27, "refractive_index_at_589_nm": 2.42, "refractive_index_at_589_nm_by_polarisation": {"along a": 2.46, "along b": 2.33, "along c": 2.47}, "birefringence_at_long_wavelengths": 0.116, "birefringence_at_589_nm": 0.147, "abbe_number": 13, "onset_of_direct_absorption_at_1_per_μm_eV": 3.17, "onset_above_band_gap_eV": 0.15, "onset_of_direct_absorption_at_10_per_μm_eV": 3.76, "direct_absorption_at_589_nm_per_μm": 0, "efficiency_of_an_ideal_solar_cell_0.5_μm_thick_by_direct_absorption_percent": 2.7}, "structure": {"cell": {"a": 4.105, "b": 15.796, "c": 10.836}, "sites": [["Cs", "4c", 0, 0.2588, 0.25], ["Ho", "4a", 0, 0, 0], ["Zn", "4c", 0, 0.5407, 0.25], ["Se", "4c", 0, 0.946, 0.25], ["Se", "8f", 0, 0.3813, 0.5572]], "relaxed_in": "r²SCAN+rVV10", "starting_structure": "a measured one from the Crystallography Open Database"}, "ground_state": {"method": "r²SCAN+rVV10", "program": "our DFT code", "energy_above_hull_meV_per_atom": 0, "magnetic_order_without_4f_moments": "none"}, "notes_on_the_results": {"notes": ["Every transition is moved up by 0.50 eV, which makes the least direct gap 3.11 eV, as in HSE06. The band gap in HSE06 is 3.03 eV, and without phonons nothing is absorbed between the two.", "The transition across r²SCAN+rVV10's least direct gap, at Γ, is weak: its Kane energy 2|p|²/m is 0.04 eV, as a mean over polarisations (0.11 along a, 0.00 along b and 0.00 along c). The first transition at that point whose mean Kane energy is 1 eV or more lies 0.27 eV higher.", "Some polarisation reaches 1 per μm at 3.14 eV, and at 3.38 eV all of them do, a spread of 0.24 eV. By axis, it is first reached at 3.14 eV along a, 3.38 eV along b and 3.29 eV along c.", "Up to 10 eV, the mean ε₂, smoothed, has peaks of 8.3 at 4.7 eV, 7.2 at 5.5 eV and 7.5 at 6.5 eV.", "Sunlight (AM1.5G) offers 1.7 mA/cm² above the band gap of 3.03 eV, of which a film 500 nm thick on a mirror, with no reflection at its front, absorbs 1.1 by direct transitions. With only the radiative loss of a perfect absorber with that gap, a film's efficiency would be 2.7%."], "on_the_method": {"known_error": "We have no test with 4f electrons held in the core, and in our tests on 54 other crystals with direct gaps over 1.2 eV, it missed the refractive index measured below the gap by 3% on average."}}, "run_times": {"this_property": ["Our DFT code, HSE06 single point with band energies (12 atoms, 48 k-points, bands at 1 k-point): 3.1 min on 16 vCPUs (AMD EPYC).", "Our DFT code, r²SCAN+rVV10 single point with independent-particle optics, 2 runs (12 atoms, 81 k-points): 66 s (1 k-point for the optics, 37 empty bands) and 6.3 min (73 empty bands) on 4 vCPUs (AMD EPYC).", "Together these used 80 vCPU-minutes."]}}